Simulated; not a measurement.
{"material": "amorphous Ti₀.₉Ta₀.₁O₂.₀₅ on 3C-SiC", "family": "amorphous insulators on silicon, germanium and other cubic channels", "design": {"channel": "3C-SiC", "host": "Ti", "guest": "Ta", "share": 0.1, "nitrogen": 0}, "what": "one periodic stack of amorphous Ti₀.₉Ta₀.₁O₂.₀₅ and 3C-SiC(001), with two interfaces", "formula": "Ta2Ti22C60O69Si70", "method": "A stack is periodic, with two abrupt interfaces on 3C-SiC(001), and has no native oxide, interlayer, hydrogen or fixed charge. Both of the channel's faces end in Si. The insulator has just enough extra anions to take the electrons of the faces' cut bonds. The insulator was melted and quenched between the faces by the learned potential PET-MAD, with every mass set to 25 u, under restraints that keep the channel whole, its back bonds free of anions, the anions apart and the film unpolarised. Then r²SCAN relaxed it for up to about eight steps at one k-point, with the channel's inner planes held, and lined up the two sides by the potentials at their atoms. The insulator's edges are medians over 6 cells of the glass alone, which PET-MAD quenched and r²SCAN relaxed. They are from PBE0 with 1/ε∞ of exact exchange, in one snapshot of PET-MAD's zero-point and 300 K vibrations. The channel's edges are HSE06's at r²SCAN's lattice, with the valence edge raised as spin–orbit coupling raises r²SCAN's. The code is our DFT code, but for the channel's lattice and spin–orbit shift and the glass's ε∞, which are VASP's.", "check_against_measurements": {"summary": "This method failed its check, against internal photoemission from one group on 12 channels and photoemission from seven groups on silicon. Between channels, a change in the insulator's conduction edge over the channel's valence edge was 0.68 eV off (root mean square), where 0.5 was allowed and predicting no change gives 0.70. A change of insulator was 0.69 eV off for electrons, against 0.64, and 0.87 for holes, against 0.92. Without silica, both were about twice as far off as predicting no change. Against internal photoemission, the conduction edges of insulators other than silica lay 0.5 eV too low on silicon, on average, and 0.5 eV too high on germanium. Barriers for holes were 0.7 eV too high on average, and Al₂O₃'s and HfO₂'s on silicon 0.9 to 2.3 eV too high. Nine of the alloy channels weren't compared, SiGe among them. The channel's gap, which the barrier for electrons subtracts, is unchecked, as are the density, the permittivity and the bonds.", "properties": {}}, "caveats": ["The potential feels no long-range field, and it sets where the ions near the interface end up, and so the interface's dipole. Melting eight pairs again in r²SCAN moved their mean barriers by up to 0.7 eV, and the standard errors leave that out.", "A stack has a gap if r²SCAN gives it over 0.3 eV at its one k-point. The others are averaged in, and the mean is unsound if they are the majority.", "By our own rule, a cell is partly crystallised if its cations' strongest Bragg peak is over half a perfect crystal's. Glassy ones have 0.15 to 0.4 of it, and some lie between.", "The hybrid's gaps of these glasses can miss those of real films by about 2 eV either way. Silica's is 9.9 eV against a measured 8.9 (Afanas'ev and Stesmans, 2000)."], "this_stack": {"electron_barrier_ev": 0.906, "hole_barrier_ev": 1.527, "r2scan_gap_at_one_k_point_ev": 2.141}, "mean_of_all_stacks": {"electron_barrier_ev": 0.853, "hole_barrier_ev": 1.579, "percent_with_a_gap": 100.0}, "partly_crystallised": false, "strongest_bragg_peak_of_the_cations": 0.396, "mean_atom_of_the_channel_faces": {"bonds_to_insulator_anions": 2.0, "bonds_to_insulator_cations": 0.0, "bonds_along_the_face": 0.0, "share_with_under_four_bonds": 0.0}, "largest_force_left_ev_angstrom": 0.957, "quench_ps": 14.7, "structure_from_learned_potential": {"lattice_angstrom": [[8.708, 4.354, 0.0], [-4.354, 8.708, 0.0], [0.0, 0.0, 27.561]], "sites_fractional": [["Si", 0.0295, 0.0072, 0.4749], ["Si", 0.3149, 0.1066, 0.4678], ["Si", 0.196, 0.4, 0.4715], ["Si", 0.4861, 0.499, 0.4705], ["Si", 0.3854, 0.7976, 0.4699], ["Si", 0.6674, 0.9006, 0.4803], ["Si", 0.6021, 0.2013, 0.4713], ["Si", 0.8995, 0.3023, 0.4746], ["Si", 0.7903, 0.585, 0.4831], ["Si", 0.0983, 0.7055, 0.4713], ["C", 0.2517, 0.2538, 0.432], ["C", 0.3504, 0.951, 0.4313], ["C", 0.4401, 0.6494, 0.4322], ["C", 0.5477, 0.3495, 0.4334], ["C", 0.6472, 0.0476, 0.4347], ["C", 0.7465, 0.7513, 0.4419], ["C", 0.8468, 0.4505, 0.4362], ["C", 0.9508, 0.1483, 0.4371], ["C", 0.0524, 0.8558, 0.4334], ["C", 0.1456, 0.5517, 0.4339], ["Si", 0.0994, 0.2002, 0.3947], ["Si", 0.1998, 0.9011, 0.3932], ["Si", 0.295, 0.599, 0.3935], ["Si", 0.4008, 0.3009, 0.3933], ["Si", 0.5015, 0.9994, 0.3936], ["Si", 0.5995, 0.7002, 0.397], ["Si", 0.6997, 0.401, 0.3952], ["Si", 0.8004, 0.0969, 0.3962], ["Si", 0.8955, 0.8016, 0.3979], ["Si", 0.9955, 0.5006, 0.3955], ["C", 0.15, 0.05, 0.3554], ["C", 0.45, 0.15, 0.3554], ["C", 0.35, 0.45, 0.3554], ["C", 0.65, 0.55, 0.3554], ["C", 0.55, 0.85, 0.3554], ["C", 0.85, 0.95, 0.3554], ["C", 0.75, 0.25, 0.3554], ["C", 0.05, 0.35, 0.3554], ["C", 0.95, 0.65, 0.3554], ["C", 0.25, 0.75, 0.3554], ["Si", 0.0, 0.0, 0.316], ["Si", 0.3, 0.1, 0.316], ["Si", 0.2, 0.4, 0.316], ["Si", 0.5, 0.5, 0.316], ["Si", 0.4, 0.8, 0.316], ["Si", 0.7, 0.9, 0.316], ["Si", 0.6, 0.2, 0.316], ["Si", 0.9, 0.3, 0.316], ["Si", 0.8, 0.6, 0.316], ["Si", 0.1, 0.7, 0.316], ["C", 0.25, 0.25, 0.2765], ["C", 0.35, 0.95, 0.2765], ["C", 0.45, 0.65, 0.2765], ["C", 0.55, 0.35, 0.2765], ["C", 0.65, 0.05, 0.2765], ["C", 0.75, 0.75, 0.2765], ["C", 0.85, 0.45, 0.2765], ["C", 0.95, 0.15, 0.2765], ["C", 0.05, 0.85, 0.2765], ["C", 0.15, 0.55, 0.2765], ["Si", 0.1, 0.2, 0.237], ["Si", 0.2, 0.9, 0.237], ["Si", 0.3, 0.6, 0.237], ["Si", 0.4, 0.3, 0.237], ["Si", 0.5, 1.0, 0.237], ["Si", 0.6, 0.7, 0.237], ["Si", 0.7, 0.4, 0.237], ["Si", 0.8, 0.1, 0.237], ["Si", 0.9, 0.8, 0.237], ["Si", 1.0, 0.5, 0.237], ["C", 0.15, 0.05, 0.1975], ["C", 0.45, 0.15, 0.1975], ["C", 0.35, 0.45, 0.1975], ["C", 0.65, 0.55, 0.1975], ["C", 0.55, 0.85, 0.1975], ["C", 0.85, 0.95, 0.1975], ["C", 0.75, 0.25, 0.1975], ["C", 0.05, 0.35, 0.1975], ["C", 0.95, 0.65, 0.1975], ["C", 0.25, 0.75, 0.1975], ["Si", 0.0, 0.0, 0.158], ["Si", 0.3, 0.1, 0.158], ["Si", 0.2, 0.4, 0.158], ["Si", 0.5, 0.5, 0.158], ["Si", 0.4, 0.8, 0.158], ["Si", 0.7, 0.9, 0.158], ["Si", 0.6, 0.2, 0.158], ["Si", 0.9, 0.3, 0.158], ["Si", 0.8, 0.6, 0.158], ["Si", 0.1, 0.7, 0.158], ["C", 0.25, 0.25, 0.1185], ["C", 0.35, 0.95, 0.1185], ["C", 0.45, 0.65, 0.1185], ["C", 0.55, 0.35, 0.1185], ["C", 0.65, 0.05, 0.1185], ["C", 0.75, 0.75, 0.1185], ["C", 0.85, 0.45, 0.1185], ["C", 0.95, 0.15, 0.1185], ["C", 0.05, 0.85, 0.1185], ["C", 0.15, 0.55, 0.1185], ["Si", 0.0986, 0.1986, 0.0754], ["Si", 0.2014, 0.8998, 0.0787], ["Si", 0.3013, 0.5957, 0.0814], ["Si", 0.3984, 0.2958, 0.0787], ["Si", 0.5021, 0.9976, 0.0786], ["Si", 0.6006, 0.7029, 0.0795], ["Si", 0.7006, 0.4029, 0.0793], ["Si", 0.803, 0.1013, 0.0751], ["Si", 0.8972, 0.8073, 0.0782], ["Si", 0.9973, 0.4999, 0.0799], ["C", 0.1545, 0.0485, 0.0328], ["C", 0.4515, 0.1467, 0.0384], ["C", 0.3483, 0.4469, 0.0405], ["C", 0.6485, 0.5538, 0.041], ["C", 0.5512, 0.8488, 0.0382], ["C", 0.8497, 0.9525, 0.0335], ["C", 0.7529, 0.2599, 0.0374], ["C", 0.0432, 0.3521, 0.0362], ["C", 0.9481, 0.6522, 0.0434], ["C", 0.2517, 0.7426, 0.0434], ["Si", 0.0086, 0.9716, 0.9934], ["Si", 0.3212, 0.0724, 0.9951], ["Si", 0.1926, 0.4193, 0.0022], ["Si", 0.5011, 0.4959, 0.0029], ["Si", 0.4032, 0.7762, 0.0048], ["Si", 0.6797, 0.9022, 0.9874], ["Si", 0.6011, 0.2079, 0.0006], ["Si", 0.8852, 0.3333, 0.9934], ["Si", 0.7971, 0.6181, 0.004], ["Si", 0.1005, 0.6935, 0.0067], ["O", 0.83, 0.5061, 0.5373], ["O", 0.9607, 0.6738, 0.5031], ["O", 0.9055, 0.779, 0.6605], ["O", 0.417, 0.3066, 0.8681], ["O", 0.6035, 0.7652, 0.7884], ["O", 0.147, 0.4334, 0.7793], ["O", 0.8077, 0.5701, 0.7832], ["Ti", 0.5716, 0.6394, 0.64], ["O", 0.4497, 0.9726, 0.7431], ["O", 0.294, 0.9672, 0.5761], ["O", 0.1621, 0.836, 0.6924], ["O", 0.1215, 0.3373, 0.6778], ["O", 0.6905, 0.2625, 0.8609], ["O", 0.6215, 0.5517, 0.4981], ["Ti", 0.2464, 0.3352, 0.8929], ["O", 0.7162, 0.6752, 0.6015], ["O", 0.3801, 0.3287, 0.6932], ["O", 0.2268, 0.5792, 0.6527], ["O", 0.895, 0.2704, 0.7874], ["O", 0.4712, 0.5014, 0.6162], ["O", 0.7484, 0.2459, 0.5016], ["Ti", 0.9817, 0.0847, 0.7757], ["O", 0.9015, 0.1622, 0.7021], ["Ta", 0.6176, 0.5698, 0.7705], ["O", 0.8429, 0.4856, 0.9724], ["O", 0.6623, 0.075, 0.9722], ["O", 0.5497, 0.3546, 0.9732], ["O", 0.4469, 0.636, 0.9737], ["O", 0.39, 0.2235, 0.7743], ["O", 0.5999, 0.5896, 0.7048], ["Ti", 0.7687, 0.2814, 0.737], ["O", 0.2863, 0.2764, 0.5944], ["Ti", 0.4305, 0.9623, 0.9071], ["O", 0.721, 0.9756, 0.5293], ["Ti", 0.3788, 0.1161, 0.5995], ["O", 0.519, 0.8412, 0.5012], ["O", 0.0026, 0.0376, 0.9392], ["O", 0.4363, 0.5479, 0.8], ["O", 0.2233, 0.3174, 0.9576], ["O", 0.2397, 0.953, 0.8889], ["O", 0.3402, 0.9069, 0.9741], ["O", 0.3414, 0.4493, 0.4991], ["Ti", 0.0996, 0.8085, 0.7624], ["O", 0.0645, 0.7429, 0.5906], ["O", 0.1404, 0.1489, 0.7497], ["O", 0.8647, 0.2367, 0.6014], ["Ti", 0.4631, 0.8737, 0.8023], ["O", 0.758, 0.7517, 0.972], ["O", 0.0576, 0.8199, 0.973], ["O", 0.6236, 0.3653, 0.7774], ["O", 0.3795, 0.1229, 0.941], ["Ti", 0.9069, 0.9616, 0.6697], ["O", 0.9426, 0.4477, 0.8563], ["O", 0.6392, 0.1515, 0.7193], ["O", 0.5612, 0.1533, 0.5913], ["O", 0.9751, 0.9565, 0.5274], ["O", 0.9638, 0.5158, 0.628], ["Ti", 0.2145, 0.3114, 0.7371], ["O", 0.0973, 0.9522, 0.809], ["O", 0.4534, 0.7835, 0.6555], ["Ti", 0.0606, 0.6637, 0.6665], ["O", 0.3639, 0.0574, 0.6656], ["Ti", 0.1082, 0.9181, 0.5746], ["Ti", 0.9379, 0.3202, 0.6534], ["O", 0.1107, 0.219, 0.8687], ["Ta", 0.8785, 0.2666, 0.8695], ["Ti", 0.4605, 0.1556, 0.7171], ["Ti", 0.2957, 0.6355, 0.8302], ["Ti", 0.5257, 0.2333, 0.8264], ["O", 0.89, 0.2656, 0.9385], ["O", 0.8028, 0.4019, 0.6907], ["O", 0.454, 0.1531, 0.4993], ["O", 0.1466, 0.5612, 0.9749], ["O", 0.5009, 0.0342, 0.8417], ["O", 0.178, 0.0642, 0.498], ["O", 0.2405, 0.5127, 0.8761], ["O", 0.2416, 0.7566, 0.4999], ["O", 0.029, 0.6408, 0.7326], ["Ti", 0.347, 0.8752, 0.6956], ["Ti", 0.0818, 0.0256, 0.8786], ["O", 0.3031, 0.7807, 0.7671], ["O", 0.0392, 0.0106, 0.6254], ["Ti", 0.892, 0.6284, 0.5804], ["O", 0.0946, 0.6831, 0.8187], ["O", 0.052, 0.3478, 0.4997], ["O", 0.9043, 0.0791, 0.8441], ["O", 0.3959, 0.776, 0.8566], ["Ti", 0.3117, 0.4194, 0.6385], ["O", 0.9399, 0.925, 0.7408], ["Ti", 0.7361, 0.0992, 0.5816], ["O", 0.7526, 0.9937, 0.6343], ["O", 0.5721, 0.8787, 0.935], ["Ti", 0.9908, 0.5319, 0.7991]]}, "structure_after_r2scan": {"lattice_angstrom": [[8.708, 4.354, 0.0], [-4.354, 8.708, 0.0], [0.0, 0.0, 27.561]], "sites_fractional": [["Si", 0.0304, 0.0108, 0.4792], ["Si", 0.3195, 0.105, 0.4688], ["Si", 0.1948, 0.3992, 0.4717], ["Si", 0.4809, 0.4949, 0.4703], ["Si", 0.3938, 0.7985, 0.4688], ["Si", 0.6737, 0.8934, 0.4773], ["Si", 0.605, 0.1998, 0.4714], ["Si", 0.9005, 0.3014, 0.4741], ["Si", 0.7705, 0.5756, 0.4806], ["Si", 0.1102, 0.7109, 0.4731], ["C", 0.252, 0.2519, 0.433], ["C", 0.3536, 0.9516, 0.4312], ["C", 0.4423, 0.6472, 0.4319], ["C", 0.5475, 0.3478, 0.4333], ["C", 0.6503, 0.0459, 0.4347], ["C", 0.7478, 0.7442, 0.4411], ["C", 0.8442, 0.4481, 0.4355], ["C", 0.9534, 0.1471, 0.438], ["C", 0.0534, 0.8589, 0.4357], ["C", 0.145, 0.5531, 0.4351], ["Si", 0.1003, 0.199, 0.3952], ["Si", 0.2003, 0.9026, 0.394], ["Si", 0.2951, 0.5993, 0.3937], ["Si", 0.4001, 0.2999, 0.3935], ["Si", 0.5031, 1.0, 0.3935], ["Si", 0.5994, 0.6981, 0.396], ["Si", 0.6982, 0.3993, 0.3946], ["Si", 0.8023, 0.0966, 0.3965], ["Si", 0.8985, 0.8005, 0.3983], ["Si", 0.995, 0.5015, 0.3959], ["C", 0.15, 0.05, 0.3554], ["C", 0.45, 0.15, 0.3554], ["C", 0.35, 0.45, 0.3554], ["C", 0.65, 0.55, 0.3554], ["C", 0.55, 0.85, 0.3554], ["C", 0.85, 0.95, 0.3554], ["C", 0.75, 0.25, 0.3554], ["C", 0.05, 0.35, 0.3554], ["C", 0.95, 0.65, 0.3554], ["C", 0.25, 0.75, 0.3554], ["Si", 0.0, 0.0, 0.316], ["Si", 0.3, 0.1, 0.316], ["Si", 0.2, 0.4, 0.316], ["Si", 0.5, 0.5, 0.316], ["Si", 0.4, 0.8, 0.316], ["Si", 0.7, 0.9, 0.316], ["Si", 0.6, 0.2, 0.316], ["Si", 0.9, 0.3, 0.316], ["Si", 0.8, 0.6, 0.316], ["Si", 0.1, 0.7, 0.316], ["C", 0.25, 0.25, 0.2765], ["C", 0.35, 0.95, 0.2765], ["C", 0.45, 0.65, 0.2765], ["C", 0.55, 0.35, 0.2765], ["C", 0.65, 0.05, 0.2765], ["C", 0.75, 0.75, 0.2765], ["C", 0.85, 0.45, 0.2765], ["C", 0.95, 0.15, 0.2765], ["C", 0.05, 0.85, 0.2765], ["C", 0.15, 0.55, 0.2765], ["Si", 0.1, 0.2, 0.237], ["Si", 0.2, 0.9, 0.237], ["Si", 0.3, 0.6, 0.237], ["Si", 0.4, 0.3, 0.237], ["Si", 0.5, 1.0, 0.237], ["Si", 0.6, 0.7, 0.237], ["Si", 0.7, 0.4, 0.237], ["Si", 0.8, 0.1, 0.237], ["Si", 0.9, 0.8, 0.237], ["Si", 1.0, 0.5, 0.237], ["C", 0.15, 0.05, 0.1975], ["C", 0.45, 0.15, 0.1975], ["C", 0.35, 0.45, 0.1975], ["C", 0.65, 0.55, 0.1975], ["C", 0.55, 0.85, 0.1975], ["C", 0.85, 0.95, 0.1975], ["C", 0.75, 0.25, 0.1975], ["C", 0.05, 0.35, 0.1975], ["C", 0.95, 0.65, 0.1975], ["C", 0.25, 0.75, 0.1975], ["Si", 0.0, 0.0, 0.158], ["Si", 0.3, 0.1, 0.158], ["Si", 0.2, 0.4, 0.158], ["Si", 0.5, 0.5, 0.158], ["Si", 0.4, 0.8, 0.158], ["Si", 0.7, 0.9, 0.158], ["Si", 0.6, 0.2, 0.158], ["Si", 0.9, 0.3, 0.158], ["Si", 0.8, 0.6, 0.158], ["Si", 0.1, 0.7, 0.158], ["C", 0.25, 0.25, 0.1185], ["C", 0.35, 0.95, 0.1185], ["C", 0.45, 0.65, 0.1185], ["C", 0.55, 0.35, 0.1185], ["C", 0.65, 0.05, 0.1185], ["C", 0.75, 0.75, 0.1185], ["C", 0.85, 0.45, 0.1185], ["C", 0.95, 0.15, 0.1185], ["C", 0.05, 0.85, 0.1185], ["C", 0.15, 0.55, 0.1185], ["Si", 0.0995, 0.1993, 0.0764], ["Si", 0.2004, 0.901, 0.0787], ["Si", 0.2995, 0.5981, 0.081], ["Si", 0.3975, 0.2988, 0.0792], ["Si", 0.5037, 0.999, 0.0789], ["Si", 0.6014, 0.7009, 0.0804], ["Si", 0.699, 0.4011, 0.0803], ["Si", 0.8003, 0.1008, 0.0748], ["Si", 0.8989, 0.8047, 0.0774], ["Si", 0.9994, 0.4995, 0.081], ["C", 0.1527, 0.0499, 0.0327], ["C", 0.4518, 0.1502, 0.0402], ["C", 0.3448, 0.4494, 0.0404], ["C", 0.6485, 0.5512, 0.0425], ["C", 0.5554, 0.847, 0.0396], ["C", 0.85, 0.955, 0.0287], ["C", 0.7473, 0.2573, 0.0386], ["C", 0.0451, 0.3527, 0.0391], ["C", 0.9506, 0.6491, 0.0437], ["C", 0.2515, 0.7472, 0.0429], ["Si", 0.0174, 0.9789, 0.9875], ["Si", 0.3197, 0.0762, 0.9993], ["Si", 0.1885, 0.4197, 0.0012], ["Si", 0.4969, 0.5056, 0.0046], ["Si", 0.4046, 0.7838, 0.0054], ["Si", 0.6942, 0.8736, 0.9913], ["Si", 0.5923, 0.223, 0.0004], ["Si", 0.8897, 0.3229, 0.9999], ["Si", 0.8019, 0.599, 0.0062], ["Si", 0.1008, 0.6955, 0.0065], ["O", 0.8439, 0.5282, 0.5318], ["O", 0.993, 0.7091, 0.5132], ["O", 0.9501, 0.7473, 0.6611], ["O", 0.4943, 0.2376, 0.8822], ["O", 0.6432, 0.737, 0.7977], ["O", 0.2207, 0.4103, 0.784], ["O", 0.871, 0.5556, 0.7964], ["Ti", 0.6373, 0.6217, 0.6476], ["O", 0.4839, 0.949, 0.7523], ["O", 0.3293, 0.955, 0.5756], ["O", 0.2214, 0.7989, 0.688], ["O", 0.1148, 0.3033, 0.6745], ["O", 0.7756, 0.2219, 0.8638], ["O", 0.6132, 0.5423, 0.5011], ["Ti", 0.3081, 0.2871, 0.9018], ["O", 0.7526, 0.6797, 0.6019], ["O", 0.3826, 0.3021, 0.7017], ["O", 0.2667, 0.5359, 0.6423], ["O", 0.9822, 0.2867, 0.7746], ["O", 0.5467, 0.4692, 0.6287], ["O", 0.7513, 0.2448, 0.5009], ["Ti", 0.042, 0.0411, 0.7733], ["O", 0.9207, 0.0884, 0.7193], ["Ta", 0.6828, 0.5476, 0.7771], ["O", 0.8453, 0.4674, 0.9741], ["O", 0.6287, 0.1128, 0.9596], ["O", 0.5395, 0.3682, 0.9741], ["O", 0.4492, 0.6451, 0.9752], ["O", 0.4649, 0.2021, 0.7865], ["O", 0.6857, 0.5793, 0.7115], ["Ti", 0.8211, 0.2539, 0.7341], ["O", 0.3478, 0.2506, 0.6006], ["Ti", 0.5063, 0.0185, 0.9143], ["O", 0.7475, 0.9456, 0.5253], ["Ti", 0.4309, 0.0841, 0.6043], ["O", 0.5265, 0.8407, 0.5002], ["O", 0.0412, 0.0299, 0.9286], ["O", 0.5034, 0.5002, 0.7997], ["O", 0.201, 0.3205, 0.9552], ["O", 0.3388, 0.9576, 0.8812], ["O", 0.3615, 0.9217, 0.9753], ["O", 0.3389, 0.4475, 0.4999], ["Ti", 0.1561, 0.7472, 0.7615], ["O", 0.111, 0.7473, 0.5917], ["O", 0.2025, 0.1154, 0.7491], ["O", 0.8993, 0.216, 0.5919], ["Ti", 0.4989, 0.8411, 0.8128], ["O", 0.766, 0.7292, 0.9737], ["O", 0.0604, 0.8219, 0.9722], ["O", 0.7063, 0.3417, 0.7809], ["O", 0.3603, 0.1421, 0.9467], ["Ti", 0.9532, 0.9312, 0.6724], ["O", 0.0052, 0.3943, 0.8671], ["O", 0.6606, 0.1526, 0.7155], ["O", 0.6093, 0.1114, 0.5895], ["O", 0.9852, 0.9879, 0.5367], ["O", 0.0021, 0.5112, 0.6144], ["Ti", 0.2061, 0.2938, 0.7325], ["O", 0.1637, 0.9082, 0.8104], ["O", 0.5102, 0.7527, 0.6618], ["Ti", 0.1181, 0.6492, 0.6607], ["O", 0.4136, 0.0268, 0.6697], ["Ti", 0.1423, 0.9229, 0.5747], ["Ti", 0.9672, 0.3342, 0.6351], ["O", 0.1812, 0.1858, 0.8671], ["Ta", 0.9525, 0.2145, 0.8849], ["Ti", 0.4873, 0.1324, 0.7265], ["Ti", 0.3405, 0.5625, 0.8255], ["Ti", 0.5989, 0.2001, 0.8321], ["O", 0.9145, 0.2276, 0.9531], ["O", 0.8388, 0.3595, 0.6818], ["O", 0.4593, 0.1523, 0.4996], ["O", 0.146, 0.5641, 0.975], ["O", 0.5817, 0.0054, 0.8469], ["O", 0.1871, 0.0574, 0.5009], ["O", 0.3213, 0.4606, 0.8791], ["O", 0.2559, 0.7581, 0.4998], ["O", 0.0938, 0.5955, 0.7245], ["Ti", 0.3997, 0.8462, 0.7009], ["Ti", 0.1643, 0.9905, 0.871], ["O", 0.3538, 0.7392, 0.7625], ["O", 0.0871, 0.9957, 0.632], ["Ti", 0.9252, 0.6466, 0.5748], ["O", 0.1443, 0.6305, 0.8169], ["O", 0.0514, 0.3483, 0.5001], ["O", 0.9762, 0.0618, 0.837], ["O", 0.4165, 0.7174, 0.8518], ["Ti", 0.38, 0.3947, 0.641], ["O", 0.0122, 0.8707, 0.742], ["Ti", 0.7875, 0.062, 0.5774], ["O", 0.8084, 0.9658, 0.6322], ["O", 0.6116, 0.8821, 0.9378], ["Ti", 0.0326, 0.4636, 0.8064]]}, "definitions": "The barrier for holes is the channel's valence edge less the insulator's, and that for electrons is the insulator's conduction edge less the channel's. By our own rule, the glass's valence edge passes over one filled level for every 20 anions, which in oxides usually puts it 0.2 to 0.7 eV under the highest, and with nitrogen can put it further. Its conduction edge passes over up to as many empty levels that are spread over fewer than ten atoms.", "run_times": ["r²SCAN and HSE06 on the channel's crystal in our DFT code (8 atoms): 9 s on 16 vCPUs (AMD EPYC).", "melt, quench and vibrations of the glass with PET-MAD, 6 runs (107 atoms): 2,342 to 2,543 s each on 4 vCPUs (AMD EPYC).", "r²SCAN relaxation of the glass in our DFT code, 6 runs (107 atoms): 296 to 766 s each on 16 vCPUs (AMD EPYC).", "levels of the glass in our DFT code, once with HSE06 and twice with dielectric-dependent PBE0, 6 runs (107 atoms): 340 to 568 s each on 16 vCPUs (AMD EPYC, Intel Xeon).", "melt and quench of the insulator on the channel with PET-MAD, 10 runs (223 atoms): 997 to 1,566 s each on 16 vCPUs (AMD EPYC).", "r²SCAN relaxation of the stack in our DFT code, 10 runs (223 atoms): 103 to 245 s each on 16 vCPUs (AMD EPYC, Intel Xeon)."]}